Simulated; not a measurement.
{"formula": "Nb3Sb", "space_group": "Pm-3n", "property": "Bader charges", "method": {"name": "r²SCAN, with Bader's analysis of the density", "program": "our DFT code", "known_error": "In our tests on over 100 crystals, our DFT code's and VASP's mean charges of an element differed by 0.01 e in the median, and by about 0.3 e at most, in perchlorates, where our DFT code's match a calculation with all the electrons."}, "notes": ["A Bader charge is not an oxidation state: in a salt it's usually smaller, and in an alloy it also counts how the atoms share the space.", "Our own script averages the atoms' charges, and gives any maximum of the density on a bond between two like atoms of a non-metal or metalloid to those atoms.", "Electrons between the atoms, as in an electride, count as an atom's unless the density has a maximum there.", "The values leave out spin–orbit coupling."], "values": {"mean_charges_e": {"Nb": 0.38, "Sb": -1.14}, "mean_basin_volumes_Å3": {"Nb": 16.8, "Sb": 23.2}}, "structure": {"cell": {"a": 5.281}, "sites": [["Nb", "6c", 0.25, 0, 0.5], ["Sb", "2a", 0, 0, 0]], "relaxed_in": "r²SCAN", "starting_structure": "a measured one from the Crystallography Open Database"}, "ground_state": {"method": "r²SCAN", "program": "our DFT code", "energy_above_hull_meV_per_atom": 0, "magnetic_order": "none"}, "run_times": {"this_property": ["Our DFT code, r²SCAN single point with Bader charges (8 atoms, 686 k-points): 10 s on 4 vCPUs (AMD EPYC)."]}}